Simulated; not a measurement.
{"material": "amorphous Hf₇₄Al₁₈La₈ oxide", "nominal_atomic_percent": {"Al": 6.27, "Hf": 25.78, "La": 2.79, "O": 65.16}, "how_its_cells_were_made": "The learned potential PET-MAD-S 1.6 cooled 6 melts of about 100 atoms (starting temperature 4200 to 4500 K) at 92 to 280 K/ps, with its pressure corrected to DFT's, to 45% of their starting temperature, and then to 300 K in a few ps. VASP, in r²SCAN+rVV10 without spin, then relaxed each glass's atoms and volume at 0 K. Springs kept the hot anions from pairing. So fast a quench leaves more disorder than a real glass has, and the composition may really crystallise or unmix.", "cells": 6, "density": {"method": "The volume that VASP's r²SCAN+rVV10 gave after the learned potential's quench.", "known_error": "It was 4% from the measured density (root mean square) in 45 oxide glasses and dense films.", "g_per_cm3": 8.36}, "thermal_conductivity": {"method": "Calculated by the harmonic theory of Allen and Feldman, in r²SCAN+rVV10 without spin, by our plane-wave PAW DFT code. That relaxed each cell's atoms again at its volume, to 0.003 eV/Å, and found its force constants by perturbation theory, at 500 eV and Γ. They were interpolated to 4×4×4 wavevectors, with the long-ranged forces of the Born charges. A mode's diffusivity sums its couplings to the others by the heat flux, and we gave that sum's delta function a Gaussian's standard deviation of 1.1 to 1.2 meV, which is four spacings of the lower half of the modes. The modes have Bose–Einstein statistics, and the structure is frozen at every temperature. Anharmonicity, the long free paths of sound waves, any electrons' heat and a film's interfaces are left out.", "known_error": "It usually reads low, and it failed its check on films. For about 55 bulk oxide glasses at room temperature, it gave a median 0.8 of the measured value, and 0.65 to 1.1 for eight in ten. About a quarter of those were measured as diffusivities, which we multiplied by our own heat capacities. For 19 oxide and nitride films the median was 0.8 too, but that range was 0.5 to 1.6, and it predicted the changes between one laboratory's films no better than assuming none. In–Zn and In–Ga–Zn oxides read 0.45 to 0.75, and no oxide of Hf or Zr could be checked. Other temperatures are nearly unchecked, and the cold values can be much lower still, as Si₃N₄'s was at 100 K.", "numerical_tests": "In tests on three to fourteen oxide cells each, other k-points, a higher cutoff or HSE06 moved the value at 300 K by under 2%. Twice the atoms moved Al₂O₃'s by 2%, and SiO₂'s by −1 ± 8%. VASP's force constants, with our own sum, agreed within 3% in two cells.", "cautions": ["Some of these results are doubtful; see the notes after them."], "at_300_k_w_per_m_k": 0.821, "its_standard_error_over_the_cells": 0.01, "by_cell_at_300_k_w_per_m_k": {"1": 0.808, "2": 0.778, "3": 0.788, "4": 0.839, "5": 0.854, "6": 0.858}, "thermal_diffusivity_at_300_k_mm2_per_s": 0.327, "by_temperature_w_per_m_k": {"100 K": 0.392, "150 K": 0.547, "200 K": 0.667, "250 K": 0.756, "300 K": 0.821, "400 K": 0.902, "500 K": 0.948, "600 K": 0.976}, "notes_on_the_results": {"cautions": ["In cell 3, some interpolated modes away from Γ are imaginary, and are left out."]}}, "minimum_thermal_conductivity": {"method": "Cahill and Pohl's formula, for comparison, with the speeds of sound from Voigt's averages of VASP's r²SCAN+rVV10 elastic constants. For those a learned potential proposed how the ions follow a strain.", "known_error": "For about 75 oxides and nitrides, the value at 300 K was a median 1.0 times the measured one, and 0.7 to 1.6 for eight in ten. Such cells' Young's moduli average about a fifth under the measured ones, so the speeds are probably a tenth low.", "longitudinal_and_transverse_speeds_km_per_s": [4.81, 2.51], "at_300_k_w_per_m_k": 0.92, "at_high_temperature_w_per_m_k": 1.0}, "thermodynamics": {"method": "Our harmonic sums over the same r²SCAN+rVV10 modes of our DFT code, at constant volume.", "known_error": "They weren't checked against measurements. They leave out anharmonicity, expansion, the glass transition and the configurational entropy.", "heat_capacity_j_per_g_k": {"100 K": 0.124, "150 K": 0.185, "200 K": 0.235, "250 K": 0.272, "300 K": 0.3, "400 K": 0.336, "500 K": 0.357, "600 K": 0.369}, "vibrational_entropy_at_300_k_j_per_k_and_mole_of_atoms": 19.8, "zero_point_energy_mev_per_atom": 69.8}, "vibrations": {"method": "Our sums over the same harmonic r²SCAN+rVV10 modes and Allen–Feldman diffusivities of our DFT code, with the cells pooled. A participation ratio is 1 where all atoms share a mode's energy equally.", "known_error": "They weren't checked against measurements. In four cells of various glasses, VASP's wavenumbers agreed within about 5 cm⁻¹ (root mean square). So small a cell describes the lowest band poorly, and overstates a localised mode's participation ratio.", "columns": ["per cent of the modes", "their mean diffusivity in mm²/s", "per cent of the conductivity at 300 K", "their mean participation ratio at Γ", "per cent of the infrared intensity at Γ, by the Born charges of every cell"], "by_wavenumber_per_cm": {"0 to 50": [1.9, 0.742, 5.9, 0.13, 0.3], "50 to 100": [8.0, 0.457, 14.9, 0.22, 0.8], "100 to 150": [9.6, 0.369, 14.1, 0.24, 1.8], "150 to 200": [8.3, 0.313, 10.1, 0.3, 3.5], "200 to 250": [7.5, 0.258, 7.2, 0.37, 6.9], "250 to 300": [6.9, 0.282, 6.9, 0.36, 11.7], "300 to 350": [7.1, 0.303, 7.2, 0.38, 11.6], "350 to 400": [6.7, 0.314, 6.7, 0.35, 11.5], "400 to 450": [7.0, 0.304, 6.2, 0.34, 10.3], "450 to 500": [6.7, 0.296, 5.4, 0.33, 9.7], "500 to 550": [6.4, 0.288, 4.6, 0.31, 8.0], "550 to 600": [5.6, 0.282, 3.6, 0.29, 7.2], "600 to 650": [4.4, 0.288, 2.6, 0.28, 5.1], "650 to 700": [3.9, 0.281, 2.0, 0.26, 3.3], "700 to 750": [3.7, 0.247, 1.5, 0.24, 2.4], "750 to 800": [3.0, 0.181, 0.8, 0.17, 2.3], "800 to 850": [1.9, 0.11, 0.3, 0.1, 1.7], "850 to 900": [0.9, 0.105, 0.1, 0.05, 1.3], "900 to 950": [0.3, 0.114, 0.0, 0.06, 0.6], "950 to 1000": [0.1, 0.027, 0.0, 0.03, 0.1]}}, "dielectric_response": {"method": "Perturbation theory in r²SCAN+rVV10 by our DFT code, on a shifted 2×2×2 mesh, with the ions' part from the harmonic modes at Γ. One soft mode can dominate that part in a cell, so these are medians over every cell.", "known_error": "These weren't themselves checked against measurements. In 356 oxide cells both constants were a median 2% above those of a method in VASP, whose static constant erred by about 25% against measured oxides. That one was 1.6 to 1.8 times too high for five of nine films with much La or Zr, and only 0.4 to 0.6 of the four highest measured constants, those of Nb₂O₅, SrTa₂O₆, LaLuO₃ and a bismuth borate.", "electronic_dielectric_constant": 4.17, "static_dielectric_constant": 20.5, "mean_born_charges_e": {"Al": 2.98, "Hf": 4.9, "La": 4.32, "O": -2.41}}, "notes_on_the_results": {"remarks": ["1 of the 6 melts showed Bragg peaks at first, and ended amorphous only when cooled again, faster."]}, "run_times": ["r²SCAN+rVV10 relaxation, perturbation theory with a field and Allen–Feldman sums in our DFT code, 6 runs (98 to 103 atoms): 684 to 887 s each on 16 vCPUs (AMD EPYC)."]}